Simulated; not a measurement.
{"formula": "Ca6HfS8", "space_group": "Fm-3m", "property": "effective masses", "method": {"name": "r²SCAN without spin–orbit coupling or phonons, as the bare bands' conductivity masses, averaged over each edge's carriers at 300 K", "program": "The DFT code and BoltzTraP2 26.3.1", "known_error": "In our tests against HSE06 with spin–orbit coupling, r²SCAN's mean masses were 8% off for the electrons of 12 semiconductors and 13% off for the holes of nine, which were mostly too light."}, "notes": ["The distance to the next band is the least at one k-point, among the states within 0.1 eV of the edge.", "Spin–orbit coupling splits a degenerate valence top, and in our tests on nine cubic crystals made the holes' density-of-states mass 1.8 times lighter.", "The remaining notes are on the crystal's structure and ground state.", "The gap in r²SCAN is typically 20 to 30% too narrow, by our tests."], "values": {"electron_mass_mₑ": 0.66, "electron_density_of_states_mass_mₑ": 1.5, "effective_density_of_conduction_states_at_300_K_per_cm3": 4.8e+19, "conduction_bottom_at": "Γ", "distance_to_the_next_conduction_band_eV": 0.0, "hole_mass_mₑ": 1.4, "hole_density_of_states_mass_mₑ": 2.6, "effective_density_of_valence_states_at_300_K_per_cm3": 1e+20, "valence_top_at": "Γ", "distance_to_the_next_valence_band_eV": 0.0}, "structure": {"cell": {"a": 11.3}, "sites": [["Ca", "24d", 0, 0.25, 0.25], ["Hf", "4a", 0, 0, 0], ["S", "8c", 0.25, 0.25, 0.25], ["S", "24e", 0.2283, 0, 0]], "relaxed_in": "r²SCAN", "starting_structure": "a calculated one, made by putting other elements into a structure from the Materials Project or the Crystallography Open Database and relaxing it with the learned potential PET-OMat"}, "ground_state": {"method": "r²SCAN", "program": "dft", "energy_above_hull_meV_per_atom": 0, "magnetic_order": "none"}, "notes_on_the_results": {"notes": ["Three bands meet at the conduction bottom.", "Three bands meet at the valence top."]}, "run_times": {"this_property": ["r²SCAN single point with band energies, 2 runs (15 atoms, 3×3×3 k-mesh): 12 s (bands at 16 k-points) and 14 s (bands at 26 k-points) on 4 vCPUs (AMD EPYC).", "r²SCAN single point with band energies, 4 runs (15 atoms, 3×3×3 k-mesh): from 13 s (bands at 72 k-points) to 24 s (bands at 320 k-points) on 16 vCPUs (AMD EPYC), summing to 67 s.", "BoltzTraP2, band interpolation and Boltzmann transport (15 atoms, 7 bands, 156 irreducible k-points): 7 s on 4 vCPUs (Intel Xeon).", "Together these used 20 vCPU-minutes."]}}